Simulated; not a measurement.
{"formula": "Pd7InBi2Te2", "space_group": "I4/mmm", "property": "electric field gradients and quadrupole couplings", "method": {"name": "r²SCAN", "program": "our DFT code", "known_error": "In our tests on 74 crystals, 83 quadrupole couplings of various elements lay typically 10% from the measured ones, and within 25% four times in five, though small ones can be far off."}, "notes": ["The gradients are for atoms at rest. Vzz is the tensor's principal value of largest size. A coupling is the size of eQVzz/h, for the isotope's tabulated quadrupole moment Q (Stone, IAEA, INDC(NDS)-0833, 2021, and for Bi arXiv:2503.19488). A site's number counts its element's sites in the structure's order. The gradients are calculated with harder PAW data than usual, which can change the gradients at elements other than Bi by about a tenth.", "Spin–orbit coupling is left out, which can move the gradients at and beside In, Bi and Te. In our tests it moved some heavy elements' by next to nothing, and Bi's in Bi₂Se₃ by over half."], "caution": "Some of these results are doubtful; see the notes after them.", "values": {"sites": {"Pd1": {"Vzz_1e21_V_per_m2": -6.2, "asymmetry": 0.0, "isotope": "105Pd", "quadrupole_coupling_size_MHz": 98.9, "highest_NQR_line_MHz": 29.7}, "Pd2": {"Vzz_1e21_V_per_m2": null}, "Pd3": {"Vzz_1e21_V_per_m2": 5.41, "asymmetry": 0.03, "isotope": "105Pd", "quadrupole_coupling_size_MHz": 86.4, "highest_NQR_line_MHz": 25.9}, "In": {"Vzz_1e21_V_per_m2": -0.31, "asymmetry": 0.0, "isotope": "115In", "quadrupole_coupling_size_MHz": 5.76, "highest_NQR_line_MHz": 0.96}, "Bi": {"Vzz_1e21_V_per_m2": -47.9, "asymmetry": 0.0, "Vzz_axis": "along c (towards a neighbouring Pd)", "isotope": "209Bi", "quadrupole_coupling_size_MHz": 489, "highest_NQR_line_MHz": 81.5}, "Te": {"Vzz_1e21_V_per_m2": null}}}, "structure": {"cell": {"a": 3.988, "c": 32.007}, "sites": [["Pd", "2a", 0, 0, 0], ["Pd", "4e", 0, 0, 0.2054], ["Pd", "8g", 0, 0.5, 0.0628], ["In", "2b", 0, 0, 0.5], ["Bi", "4e", 0, 0, 0.1203], ["Te", "4e", 0, 0, 0.2892]], "relaxed_in": "r²SCAN", "starting_structure": "a calculated one from the Alexandria database"}, "ground_state": {"method": "r²SCAN", "program": "our DFT code", "energy_above_hull_meV_per_atom": 64, "magnetic_order": "none"}, "notes_on_the_results": {"notes": ["In 10²¹ V/m², Vzz comes out as +0.24 (asymmetry 0.00) at Pd2 and −9.21 (asymmetry 0.00) at Te. That isn't given as a value, since it changes much with the k-points.", "By Löwdin's projections, Bi's p orbital along the axis of Vzz holds 1.16 electrons, and the two across it 0.98 each on average. These counts move charge from anions to cations, so they compare only between sites with like neighbours, and to about 0.03 electron. In our tests an imbalance of under 0.2 electron followed the gradient poorly.", "The gradient at Pd1 and Pd3 is what is left of large parts that cancel. In our repeats of gradients over 0.3 × 10²¹ V/m² that passed our other checks, our DFT code's and VASP's sizes differed by over a quarter at 3 of 36 sites of Pd and 12 of 55 of Pt.", "At Pd1, Pd3 and In, a coarser mesh of k-points may change the gradient by up to a quarter, or by 0.04 × 10²¹ V/m² where it is small."]}, "run_times": {"this_property": ["Our DFT code, r²SCAN single point with electric field gradients (12 atoms, 784 k-points, 800 eV cutoff): 22 s on 16 vCPUs (AMD EPYC).", "Our DFT code, r²SCAN single point with electric field gradients (12 atoms, 324 k-points, 800 eV cutoff): 2.1 min on 4 vCPUs (Intel Xeon).", "Our DFT code, r²SCAN single point (12 atoms, 324 k-points): 75 s on 4 vCPUs (Intel Xeon).", "Together these used 19 vCPU-minutes."]}}